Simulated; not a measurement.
{"formula": "Ag2PO3F", "space_group": "C2/c", "property": "point defect", "of": {"defect": "O on F's site"}, "method": {"name": "r²SCAN supercell at one k-point, searched from several starting structures in PBEsol, corrected for its size, and set against HSE06's band edges", "program": "VASP 6.6.1, with our DFT code for the band edges and the permittivity, and pydefect 0.10.1 for the correction", "known_error": "This sort of defect wasn't checked systematically, but donors' levels deeper than 0.1 eV were 0.4 eV from measured ones on average, and anion vacancies' 0.6 eV, and localised holes were up to 0.8 eV too deep; formation energies were 0.5 eV off for Schottky and Frenkel pairs, nearly all in halides, and a like calculation of neutral oxygen vacancies was 0.8 eV off."}, "notes": ["Charges from +1 to −1 were calculated, in a supercell of 112 atoms whose images lie 10.8 Å apart. There, at one mean-value k-point, away from Γ, VASP relaxed ten defect structures with PBEsol, and then, with r²SCAN, the best at each charge that the defect held. A relaxation stops, often at its first step in the second functional, once it is predicted to gain under 4 meV more in the first or 8 meV in the second, and that gain is counted. One that runs out of steps may have up to 50 meV left. The size correction (after Kumagai and Oba) uses a static permittivity of 7.5 to 9.1 by axis.", "The remaining notes are on the crystal's structure and ground state.", "r²SCAN puts Cu's and Ag's filled d levels too high, so such a compound's gap is typically 0.8 to 1.5 eV too narrow, and can close."], "caution": "Some of these results are doubtful; see the notes after them.", "structure": {"cell": {"a": 9.35, "b": 5.446, "c": 14.825, "beta": 84.83}, "sites": [["Ag", "4a", 0, 0, 0], ["Ag", "4e", 0, 0.0336, 0.25], ["Ag", "8f", 0.1255, 0.4466, 0.6768], ["P", "8f", 0.1947, 0.4506, 0.883], ["O", "8f", 0.0802, 0.2547, 0.8751], ["O", "8f", 0.1539, 0.1491, 0.1146], ["O", "8f", 0.1839, 0.3364, 0.3176], ["F", "8f", 0.1571, 0.4339, 0.4805]], "relaxed_in": "r²SCAN", "starting_structure": "a measured one from the Crystallography Open Database"}, "values": {"host_band_gap_eV": 2.67, "stable_charges": [0, -1], "further_charges_may_be_stable": true, "transition_levels": [{"charges": "0/-1", "above_valence_band_eV": 1.32, "below_conduction_band_eV": 1.35, "kind": "hole localised at the defect"}], "formation_energy_with_fermi_level_at_valence_band_top_eV": {"0": 0.52, "-1": 1.84}, "formation_energy_with_fermi_level_in_mid_gap_eV": 0.51, "growth_for_these_energies": {"favours_the_defect": "most", "chemical_potentials_from_elements_at_0_K_eV": {"O": -1.1, "F": -2.47}, "in_equilibrium_with": ["O₂ gas at 1000 K and 1 bar", "solid AgPO₂F₂ from the Materials Project", "solid AgPO₃ from the Materials Project"]}, "opposite_growth": {"chemical_potentials_from_elements_at_0_K_eV": {"O": -1.28, "F": -2.54}, "in_equilibrium_with": ["elemental Ag", "solid Ag₃PO₄ (structure by analogy)", "solid AgPO₂F₂ from the Materials Project"], "adds_to_formation_energy_eV": 0.12}, "unpaired_electrons": {"0": 1, "-1": 0}, "capture_of_a_carrier": {"charge_before": 0, "captures": "electron", "zero_phonon_line_eV": 1.35, "relaxation_energy_eV": 0.74, "mean_phonon_energy_meV": 53, "huang_rhys_factor": null, "classical_barrier_to_nonradiative_capture_eV": 0.13, "emission_peak_if_radiative_eV": 0.61, "emission_width_at_300_K_eV": 0.53}}, "ground_state": {"method": "r²SCAN", "program": "our DFT code", "energy_above_hull_meV_per_atom": 4, "magnetic_order": "none"}, "notes_on_the_results": {"notes": ["Aligned by the mean electrostatic potential, HSE06's valence-band top lies 0.93 eV below r²SCAN's, and its conduction-band bottom 0.41 eV above r²SCAN's, whose gap is 1.33 eV with the supercell's settings. Unless it is said below, a deep level stays put while those edges move, so its depth changes by that edge's shift.", "At the level (0/−1) the hole is localised on a single Ag (one with 4 O neighbours). Its energy is taken from the orbital that it empties, in the distorted cell with that orbital filled, since r²SCAN would spread it out, and moves with the valence-band top from r²SCAN to HSE06. It isn't known whether the defect can turn positive, since no starting structure put a second hole into the first one's distortion.", "At a charge of −1, it has 1 P at 1.52 Å, where F had 1 P at 1.59 Å. At a charge of 0 the defect has the localised hole. 70% of its orbital is on one Ag, with 8% on one O nearby. The Ag's 4 bonds to O, of 2.40 to 2.49 Å, shorten by between 0.14 and 0.24 Å.", "These energies put the crystal 4 meV per atom above its competing phases of other formulas, which is within the functional's error, so it is taken as level with them, which narrows the chemical potentials' range or fixes them.", "At a charge of 0 the defect can capture an electron from the conduction-band bottom, which frees 1.35 eV. The atoms then move, by 4.6 amu^½ Å in mass-weighted distance, and give 0.74 eV to phonons, so the emission peaks at 0.61 eV. Of that relaxation, 0.24 eV is the correction for the cell's size, mostly for the ions' polarisation beyond it. The motion and its forces are only those within the cell. By the forces that set off that motion, the phonons' mean energy is 53 meV, and so the Huang–Rhys factor is 14. That makes the band 0.47 eV wide at half its height in the cold, and 0.53 eV at 300 K. The two states' parabolas cross 0.13 eV up, which is the classical barrier to capture without light. Any error in HSE06's gap passes into these energies. Stiff modes rule the phonons' mean energy, and far softer ones the atoms' motion, so that Huang–Rhys factor can't be trusted. In our tests in GaN, this method's emission peaks were 0.15 to 0.9 eV too low.", "By this method a hole also traps itself in the perfect crystal, by 0.93 eV, so no more than the rest of its depth binds it to the defect.", "F₂ and O₂ are taken as no richer than at 1000 K and 1 bar, and all else is at 0 K. With the Fermi level less than 0.83 eV below the conduction-band bottom its energy is below zero, so it would form until it had pushed the Fermi level back.", "Only the nearest neighbours are listed, so longer bonds may be left out. HSE06 often makes so wide a gap too narrow, by a few tenths of an eV or, in the widest, by over 2 eV, so levels may lie further from one edge or both than is given, and one just inside the true gap may be missed. The edges' error also passes into the formation energies of charged states, and of those with a shallow or localised carrier."]}, "run_times": {"this_property": ["Our DFT code, r²SCAN single point (28 atoms, 24 k-points): 15 s on 4 vCPUs (AMD EPYC).", "Our DFT code, HSE06 single point with band energies (28 atoms, 42 k-points, bands at 2 k-points): 7.6 min on 16 vCPUs (AMD EPYC).", "Our DFT code, r²SCAN single point with band energies (28 atoms, 54 k-points, bands at 4 k-points): 11 s on 16 vCPUs (AMD EPYC).", "Our DFT code, r²SCAN DFPT Γ-point phonons, permittivity and Born charges with their ground state (28 atoms, 72 k-points, further k-points of its own for the field's response): 6.0 min on 16 vCPUs (AMD EPYC).", "pydefect, finite-size charge corrections, 19 runs: 2 to 6 s each on 4 vCPUs (AMD EPYC), summing to 57 s.", "Its runs, timed or not, include those on the perfect crystal, and any on an element, but not those behind its hull of competing phases."]}}